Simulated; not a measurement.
{"formula": "Zr3NiAl3Si2", "space_group": "P-62m", "property": "relaxed structure and formation energy", "method": {"name": "r²SCAN", "program": "dft", "known_error": "On alloys and other crystals with few anions or none in our tests, it missed measured formation enthalpies by 0.05 eV per atom and volumes by 1.5% on average. Its competing phases and elements may have used any of our builds. Put on one zero, their energies agreed within 0.13 meV per atom in nine of ten, but about one magnetic run in fifty ended in another state."}, "notes": ["A learned potential took the relaxation's first steps, and DFT finished it. No distortion of lower symmetry was looked for, except any that an order of spins or orbitals brings, so the crystal may be unstable against one.", "The hull is built from a list of measured and predicted phases of these elements, in the same method. Most of those were relaxed by a learned potential and then loosely by DFT, which in a few left the potential's cell as it was.", "In our tests the cohesive energies of 22 transition metals missed by 0.4 eV per atom on average, and a compound carries its elements' errors in proportion.", "The states at the Fermi level are averaged over about 0.1 eV.", "Our list of phases has no other structure of this formula, so none was compared."], "values": {"formation_energy_eV_per_atom": -0.752, "energy_above_hull_meV_per_atom": 44, "cohesive_energy_eV_per_atom": 5.4, "band_gap_eV": 0.0, "states_at_fermi_level_per_eV_per_atom": 0.56, "unenhanced_sommerfeld_coefficient_mJ_per_K2_per_mol_of_atoms": 1.32, "density_g_per_cm3": 5.28, "volume_Å3_per_atom": 16.4, "magnetic_order": "none", "dimensions_of_bonding": 3, "is_polar": false, "nearest_neighbours_Å": {"Ni–Al": 2.49, "Al–Si": 2.6, "Zr–Ni": 2.65}, "neighbours": {"Zr": "1 Ni at 2.65 Å, 4 Si at 2.80 Å, 6 Al (4 at 3.00 and 2 at 3.09 Å) and 4 Zr at 3.55 Å", "Ni": "6 Al at 2.49 Å and 3 Zr at 2.65 Å", "Al": "2 Ni at 2.49 Å, 2 Si at 2.60 Å, 2 Al at 2.77 Å and 6 Zr (4 at 3.00 and 2 at 3.09 Å)", "Si": "3 Al at 2.60 Å and 6 Zr at 2.80 Å"}, "shortest_distances_of_other_pairs_Å": {"Ni–Ni": 3.82, "Si–Si": 3.82}, "lowest_mixture_of_other_formulas": [{"formula": "ZrSi", "space_group": "Cmcm", "share_of_atoms": 0.444, "formation_energy_eV_per_atom": -0.98, "structure_is_from": "the Materials Project"}, {"formula": "Zr6Ni7Al16", "space_group": "Fm-3m", "share_of_atoms": 0.248, "formation_energy_eV_per_atom": -0.683, "structure_is_from": "the Materials Project"}, {"formula": "ZrAl2", "space_group": "P6_3/mmc", "share_of_atoms": 0.179, "formation_energy_eV_per_atom": -0.607, "structure_is_from": "the Materials Project"}, {"formula": "Ni2Al3", "space_group": "P-3m1", "share_of_atoms": 0.128, "formation_energy_eV_per_atom": -0.64, "structure_is_from": "the Materials Project"}], "energy_above_that_mixture_meV_per_atom": 44}, "structure": {"cell": {"a": 6.68, "c": 3.82}, "sites": [["Zr", "3f", 0.397, 0, 0], ["Ni", "1a", 0, 0, 0], ["Al", "3g", 0.7605, 0, 0.5], ["Si", "2d", "1/3", "2/3", 0.5]], "relaxed_in": "r²SCAN", "before_relaxation": {"source": "a calculated one from the Alexandria database", "space_group": "P-62m", "cell": {"a": 6.725, "c": 3.821}, "sites": [["Zr", "3f", 0.3978, 0, 0], ["Ni", "1a", 0, 0, 0], ["Al", "3g", 0.7594, 0, 0.5], ["Si", "2d", "1/3", "2/3", 0.5]]}}, "notes_on_the_results": {"notes": ["The formation energy is relative to ω-Zr (lower in r²SCAN than its usual form), ferromagnetic fcc Ni, fcc Al and diamond Si.", "No lower state came from starting with parallel or opposed spins."]}, "run_times": {"relaxation_and_ground_state": ["The learned potential PET-OMat, first guess at the structure, which DFT may not use (9 atoms): 10 s on 4 vCPUs (Intel Xeon).", "r²SCAN single point, 10 runs: from 8 s (9 atoms, 360 k-points, light settings) to 28 s (18 atoms, 135 k-points, spin-polarised, light settings) on 4 vCPUs (AMD EPYC), summing to 2.2 min.", "r²SCAN single point, 2 runs (18 atoms, spin-polarised, light settings): 19 s (180 k-points) and 19 s (162 k-points) on 16 vCPUs (AMD EPYC).", "r²SCAN relaxation (9 atoms, 360 k-points, 5 steps): 18 s on 4 vCPUs (AMD EPYC).", "r²SCAN single point with band energies (9 atoms, 360 k-points, bands at 144 k-points): 14 s on 4 vCPUs (AMD EPYC).", "Together these used 22 vCPU-minutes."]}}